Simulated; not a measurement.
{"formula": "Mo3Si4", "space_group": "I4/mmm", "property": "surface energy and work function", "of": {"face": "(1 0 1)", "termination": "Si, with Mo at 0.43 Å, Si at 0.91 Å, Mo at 1.35 Å, Si at 1.80 Å and Mo at 2.28 Å beneath it as cut"}, "method": {"name": "r²SCAN on a slab", "program": "dft", "known_error": "In our r²SCAN tests, work functions were 0.2 eV too low on average and up to 0.7 (37 faces of 16 crystals), and five elements' mean surface energies within 21% of measurement; compounds' are untested."}, "notes": ["The surface stress is rough: in our test on one face of a metal, it went from 0.8 to 1.9 N/m with the mesh and the thickness.", "The slab is bare and stoichiometric. A learned potential (PET-OMat) chose its cut and starting positions, from which r²SCAN relaxed it. A reconstruction may have been missed, and no other thickness was tried."], "structure": {"cell": {"a": 3.184, "c": 18.898}, "sites": [["Mo", "2a", 0, 0, 0], ["Mo", "4e", 0, 0, 0.2941], ["Si", "4e", 0, 0, 0.141], ["Si", "4e", 0, 0, 0.4311]], "relaxed_in": "r²SCAN", "starting_structure": "a calculated one from the Alexandria database", "slab": {"atoms": 28, "thickness_A": 12.6, "surface_cell": {"a": 3.18, "b": 9.71, "gamma": 99.4}}}, "values": {"surface_energy_J_per_m2": 2.64, "work_function_eV": 4.47, "tensile_surface_stress_averaged_over_directions_N_per_m": 2.3, "outer_atoms_move_out_from_slab_middle_A": {"Si": -0.16}}, "ground_state": {"method": "r²SCAN", "program": "dft", "energy_above_hull_meV_per_atom": 34, "magnetic_order": "none"}, "notes_on_the_results": {"notes": ["The cut breaks 26.2 Mo–Si (2.56 to 2.60 Å), 16.4 Mo–Mo (2.80 to 3.18 Å) and 16.4 Si–Si (2.60 to 2.63 Å) bonds per nm², for the two new faces together."]}, "run_times": {"this_property": ["The learned potential PET-OMat, first guess at the structure, which DFT may not use (7 atoms): 16 s on 4 vCPUs (Intel Xeon).", "The learned potential PET-OMat, screening and relaxations of candidate slabs, 3 runs (at most 112 atoms): from 32 s (1 face) to 1.7 min (14 faces) on 16 vCPUs, summing to 3.0 min.", "r²SCAN relaxation in a fixed cell (35 atoms, 32 k-points, cell with vacuum, 6 steps): 29 s on 16 vCPUs (AMD EPYC).", "r²SCAN single point (35 atoms, 72 k-points, cell with vacuum): 50 s on 16 vCPUs (Intel Xeon).", "r²SCAN single point, 2 runs (7 atoms): 51 s (2,088 k-points) and 81 s (2,023 k-points) on 4 vCPUs.", "r²SCAN relaxation in a fixed cell, 2 runs (cell with vacuum): 11 s (14 atoms, 144 k-points, 5 steps) and 38 s (28 atoms, 48 k-points, 6 steps) on 16 vCPUs (AMD EPYC).", "r²SCAN single point, 2 runs: 28 s (14 atoms, 289 k-points, cell with vacuum) and 51 s (7 atoms, 2,142 k-points) on 4 vCPUs (AMD EPYC).", "r²SCAN single point (28 atoms, 102 k-points, cell with vacuum): 46 s on 16 vCPUs (AMD EPYC).", "Together these used 1.8 vCPU-hours.", "These runs were for 3 cuts of its faces together."]}}